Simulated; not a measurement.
{"defect": "interstitial O", "place": "3.5 Å inside the electrode from interface 1", "stack": "amorphous Al₂O₃ between Ru(0001) electrodes", "series": ["Interstitial O, in a stack of amorphous Al₂O₃ between Ru(0001) electrodes, by its depth", "Interstitial O inside the electrode, for amorphous Al₂O₃ between electrodes, by the electrode"], "model": "The clean cell has 215 atoms and an area of 95 Å², with sides of 9.8 and 9.8 Å. It repeats the electrode and the oxide with no vacuum, so it's a shorted capacitor with two interfaces, whose outer planes of metal are 18.9 Å apart. The electrode is 5 atomic planes of hcp Ru(0001). It has r²SCAN's lattice. The oxide has its exact formula, with no further oxygen for the electrode. So thin a glass lies partly in layers along the electrodes. The learned potential PET-MAD melted the oxide and cooled it over 19 ps to its bulk's density, with springs that kept the electrode whole and the layers from mixing. r²SCAN took the lowest of 3 such stacks, tried 14 local disturbances on it (none of the last round lowered it by over 0.06 eV), and relaxed its atoms and period. It is one model, and a real interface has many structures. A barrier comes from a straight line through the oxide's inner potentials, extended towards the metal, though in a glass they can bend. ", "method": "Plane-wave PAW DFT, with waves that fade out about a cutoff of 510 eV and end at 561, a shifted 2×2×1 k-mesh and 0.2 eV of Gaussian smearing, extrapolated to none. The meta-GGA r²SCAN relaxed all the atoms. The screened hybrid HSE06, the meta-GGA LAK and the GGA PBEsol are single points on its structures. Each functional's last run had a search for lower electronic states, and a free spin unless a note says otherwise. A hybrid gives the oxide the widest gap of these, and is the least suited to the metal. The learned potential PET-MAD tried it in 14 voids of this region, and relaxed 23 more starts around the best. r²SCAN relaxed 5 of the resulting forms. Before r²SCAN's lowest form was chosen, another learned potential relaxed 64 distortions of the best so far, and r²SCAN relaxed 3 of the new forms that it gave. The lattice is the clean stack's. Every formation energy includes r²SCAN's step to a 4×4×1 mesh, which is −0.00 eV. The oxide's band edges are its bulk's in the same functional, lined up by the potential at its inner atoms. A glass's lie in the tails of its bands. The cell is neutral, so any charge on the defect comes from the electrodes, whose Fermi level sets it. Every value is for this cell's 10.5 × 10¹³ defects per cm², with no correction to a lone defect. Inside the oxide that density favours smaller charges, lowers a positive defect's levels and raises a negative one's. No value has vibrations or temperature.", "known_errors": "Against 10 measured barriers for electrons, in stacks with stoichiometric interfaces, HSE06 was 1.34 eV off on average (42% of their size), mostly too low. That failed our check, as it did no better between like cases than predicting no change. Against 8 measured barriers for electrons, in stacks with oxidised interfaces, HSE06 was 0.80 eV off on average (25% of their size), mostly too low. That failed our check, as it did no better between like cases than predicting no change. A defect's shift of the barrier had the measured sign in 9 of 9 cases in HSE06, as a median over sites, though 7 of those medians were under 0.1 eV. No formation energy or size of a shift was checked. Where this model's barriers differ from a real gate's, a defect inside the oxide can take another charge there, and its energy differs by about its charge times that. In r²SCAN, doubling the cell's area (at one k-point) lowered the formation energies of charged defects inside the oxide by 0.07 to 0.21 eV in HfO₂ (four cases, averaging 3.5% of their mean size) and by 0.4 to 0.5 eV in SiO₂ (three, 23%). It moved two in amorphous Al₂O₃ by −0.1 and +0.7 eV, the second of which had rebuilt the small cell's glass, and two at an interface by up to 0.06 eV. A harder search, from other random starts, agreed within 0.02 eV in 22 of 23 sampled cases, and lowered one O vacancy in a glass by 1.4 eV (23%). Both used only PET-MAD. Further starts from another learned potential lowered 5 of 50 cases by over 0.1 eV, by a median of 0.4 eV (19%) and up to 4.8, and the method says whether this case had those. No search annealed, so a lower form can still be missed, above all in a glass.", "notes": ["With a free spin HSE06 makes a false magnet of this electrode (0.30 μB on its average atom), so its values here have no spin."], "conventions": "A formation energy exchanges atoms with O₂ molecules. Edges and peaks count from the Fermi level, and the near atoms' places from the defect, with z rising through the oxide from interface 1 to 2. The barrier runs from the Fermi level to the oxide's conduction edge. The bands' shift fades towards a far electrode because the two are shorted. The barrier's shift follows that of the bands back to the nearer interface, and a positive one raises the electrode's effective work function.", "formation_energy_eV": {"HSE06": 1.09, "LAK": 1.02, "r²SCAN": 0.94, "PBEsol": 0.87}, "shift_of_that_barrier_eV": {"HSE06": -0.02, "LAK": -0.02, "r²SCAN": -0.03, "PBEsol": -0.04}, "agreement_of_the_functionals": {"formation_energy": "the same sign in all, with a spread of 0.22 eV, or 22% of its mean size", "shift_of_the_barrier": "within 0.02 eV of zero in some, with a spread of 0.02 eV"}, "relaxed_structure": {"r²SCAN": {"bonds_angstrom": {"O216": {"Ru54": 1.9, "Ru38": 1.93, "Ru41": 1.93, "Ru37": 1.93}}, "largest_move_of_a_host_atom_angstrom": {"within 5 Å": 0.43, "beyond": 0.06}, "near_atoms_angstrom": {"O216": [0.0, 0.0, 0.0], "Ru54": [-0.01, 0.0, 1.9], "Ru38": [0.44, -1.7, -0.8], "Ru41": [-1.68, 0.49, -0.81], "Ru37": [1.27, 1.21, -0.8], "Ru24": [0.0, 0.0, -2.83], "Ru58": [-2.59, -0.63, 1.51], "Ru57": [-1.85, 1.93, 1.5], "Ru53": [0.77, 2.62, 1.44], "Ru55": [-0.72, -2.59, 1.51], "Ru50": [2.64, 0.68, 1.48], "Ru51": [1.88, -1.95, 1.54], "Ru42": [-2.22, -2.15, -0.72], "Ru40": [-0.74, 3.03, -0.7], "Ru34": [-0.85, -0.7], "Ru21": [1.93, -1.94, -2.85], "Ru27": [-1.86, 1.98, -2.88]}}}, "other_minima_without_the_electronic_search": {"r²SCAN": [{"eV_higher": 0.09, "bonded_to": "four Ru"}, {"eV_higher": 0.18, "bonded_to": "four Ru"}, {"eV_higher": 0.43, "bonded_to": "six Ru"}, {"eV_higher": 0.51, "bonded_to": "six Ru"}]}, "electrons": {"HSE06": {"bader_charges": {"O216": -0.99, "Ru54": 0.34, "Ru38": 0.25, "Ru41": 0.25, "Ru37": 0.24}, "their_changes_from_the_clean_stack": {"Ru54": 0.29, "Ru38": 0.25, "Ru41": 0.25, "Ru37": 0.25}, "shift_of_the_oxide's_bands_eV_by_distance_from_that_interface": {"4 Å": -0.02, "7 Å": -0.02, "10 Å": -0.01, "12 Å": -0.01, "15 Å": -0.01}}, "LAK": {"bader_charges": {"O216": -1.02, "Ru54": 0.35, "Ru38": 0.25, "Ru41": 0.24, "Ru37": 0.24}, "their_changes_from_the_clean_stack": {"Ru54": 0.3, "Ru38": 0.25, "Ru41": 0.25, "Ru37": 0.25}, "spin_on_the_near_atoms_muB": 0.0, "shift_of_the_oxide's_bands_eV_by_distance_from_that_interface": {"4 Å": -0.03, "7 Å": -0.02, "10 Å": -0.01, "12 Å": -0.01, "15 Å": -0.01}}, "r²SCAN": {"bader_charges": {"O216": -0.98, "Ru54": 0.34, "Ru38": 0.25, "Ru41": 0.24, "Ru37": 0.24}, "their_changes_from_the_clean_stack": {"Ru54": 0.29, "Ru38": 0.25, "Ru41": 0.25, "Ru37": 0.25}, "spin_on_the_near_atoms_muB": 0.0, "shift_of_the_oxide's_bands_eV_by_distance_from_that_interface": {"4 Å": -0.03, "7 Å": -0.02, "10 Å": -0.01, "12 Å": -0.02, "15 Å": -0.01}}, "PBEsol": {"bader_charges": {"O216": -0.94, "Ru54": 0.31, "Ru38": 0.23, "Ru41": 0.23, "Ru37": 0.23}, "their_changes_from_the_clean_stack": {"Ru54": 0.27, "Ru38": 0.24, "Ru41": 0.24, "Ru37": 0.24}, "spin_on_the_near_atoms_muB": 0.0, "shift_of_the_oxide's_bands_eV_by_distance_from_that_interface": {"4 Å": -0.04, "7 Å": -0.03, "10 Å": -0.02, "12 Å": -0.02, "15 Å": -0.01}}}, "run_times": ["survey of an interstitial's places with the learned potential PET-MAD (216 atoms): 105 s on 16 vCPUs (AMD EPYC).", "search of the defect's forms with the learned potential PET-MAD (216 atoms): 182 s on 16 vCPUs (AMD EPYC).", "relaxation with r²SCAN, 9 runs (215 to 216 atoms): 51 to 319 s each on 16 vCPUs (AMD EPYC, Intel Xeon).", "single point with r²SCAN, 4 runs (215 to 216 atoms): 232 to 934 s each on 16 vCPUs (AMD EPYC).", "relaxations with a learned potential, and not DFT (216 atoms): 6 s on one shared H100.", "single point with HSE06, 2 runs (215 to 216 atoms): 44 to 897 s each on one H200.", "single point with HSE06 (215 atoms): 46 s on one H100.", "single point with LAK, 2 runs (215 to 216 atoms): 1,353 to 1,825 s each on 16 vCPUs (AMD EPYC).", "single point with PBEsol, 2 runs (215 to 216 atoms): 260 to 665 s each on 16 vCPUs (AMD EPYC)."]}